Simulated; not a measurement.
{"formula": "CrPd12Au3", "space_group": "P4/mmm", "property": "Bader charges", "method": {"name": "r²SCAN, with Bader's analysis of the density", "program": "our DFT code", "known_error": "In our tests on over 100 crystals, our DFT code's and VASP's mean charges of an element differed by 0.01 e in the median, and by about 0.3 e at most, in perchlorates, where our DFT code's match a calculation with all the electrons."}, "notes": ["Sites are numbered by element in the order of the structure's list, and are given only where an element's atoms differ by 0.05 e or more.", "A Bader charge is not an oxidation state: in a salt it's usually smaller, and in an alloy it also counts how the atoms share the space.", "Our own script averages the atoms' charges, and gives any maximum of the density on a bond between two like atoms of a non-metal or metalloid to those atoms.", "Electrons between the atoms, as in an electride, count as an atom's unless the density has a maximum there.", "The values leave out spin–orbit coupling.", "The remaining notes are on the crystal's structure and ground state.", "r²SCAN puts the magnetic metals Cr, Fe and Co too low in energy beside many of their compounds, so one that has been made can seem unstable, most of all where that element is among its competing phases.", "r²SCAN can give a metal moments that are too large, or that the real one lacks, and can choose the wrong order."], "values": {"mean_charges_e": {"Cr": 1.06, "Pd": -0.05, "Au": -0.16}, "charges_of_unlike_sites_e": {"Pd1": -0.26, "Pd2": 0.05, "Pd3": 0.04, "Pd4": -0.16, "Pd5": 0.05}, "mean_basin_volumes_Å3": {"Cr": 10.5, "Pd": 15.3, "Au": 17.2}}, "structure": {"cell": {"a": 3.944, "c": 15.769}, "sites": [["Cr", "1a", 0, 0, 0], ["Pd", "1c", 0.5, 0.5, 0], ["Pd", "1d", 0.5, 0.5, 0.5], ["Pd", "2h", 0.5, 0.5, 0.2463], ["Pd", "4i", 0, 0.5, 0.1191], ["Pd", "4i", 0, 0.5, 0.3736], ["Au", "1b", 0, 0, 0.5], ["Au", "2g", 0, 0, 0.247]], "relaxed_in": "r²SCAN", "starting_structure": "a calculated one from the Alexandria database"}, "ground_state": {"method": "r²SCAN", "program": "our DFT code", "energy_above_hull_meV_per_atom": 1, "magnetic_order": "antiferromagnetic"}, "run_times": {"this_property": ["Our DFT code, r²SCAN single point with Bader charges (32 atoms, 324 k-points, spin-polarised): 3.7 min on 16 vCPUs (AMD EPYC)."]}}